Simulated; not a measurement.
{"formula": "Nd2CoMnO6", "space_group": "P2_1/c", "property": "orbital make-up of the electronic states", "method": {"name": "r²SCAN+U (U = 2.3 eV on Co and 1.7 eV on Mn), with Löwdin's projections of the states", "program": "our DFT code", "known_error": "In our tests on eleven compounds of Cr to Ni, VASP's U, which acts on other orbitals than our DFT code's, gave the d states 1 to 9 points more of the valence edge, in one made the lowest empty state another band's, and moved the d states' centre up by up to 0.4 eV and the anion's p down by up to 0.6 in the five where those were compared, while another choice of orbitals often changes a share by 10 to 60% of itself."}, "notes": ["Our DFT code projects the states on free atoms' orbitals, made orthogonal by Löwdin's method, and our own script averages over energy, so counts and shares are approximate.", "A shell's centre is the mean energy of the middle 80% of its filled states, over all its element's atoms, and its marks are the means around their 10% and 90% points. Its count includes its share of the bonds, so a formally empty shell has one too.", "What a shell has below the lowest energy that is counted, as in the 2s bands of N, O and F, is left out, so its count can be short.", "Energies are from the valence-band top, and states are counted down to −12 eV. A shell may have gaps between its marks, so its centre is a mean and needn't be a level. Weight in a distant band can pull a mark far out, and the centre too.", "The U lowers the filled states of the shell that it acts on and raises the empty ones, so these figures depend on its size.", "The shares of the highest filled and the lowest empty state are means over any states that are degenerate with them. Those within 0.3 eV can differ, since a flatter band nearby can outweigh that state.", "The rest of the states lies in shells that aren't named, such as most elements' outer s, or in no orbital, as between the atoms. Most metals' empty p shells aren't projected on, so their neighbours' counts and shares take in part of that weight.", "The d shell of Nd is wide enough to take in part of the neighbours' states, so its weight in the filled states can be too high.", "The remaining notes are on the crystal's structure and ground state.", "Nd is calculated as trivalent, with its 4f electrons held in the core, so their moment and levels are left out. Its PAW file is pslibrary's, regenerated with an added f projector that was set by agreement with VASP.", "In our tests on oxides, the gap in r²SCAN with a U missed measured ones by 0.5 eV on average, and was about as often too wide as too narrow.", "r²SCAN+U can choose the wrong magnetic order, or give one to a crystal that really has none."], "caution": "The crystal's structure or ground state is in some doubt; see the notes after the results.", "values": {"filled_shells": {"Nd 5d": {"electrons_per_atom": 1.2, "centre_eV": -3.41, "lower_mark_eV": -5.4, "upper_mark_eV": -1.5}, "Co 3d": {"electrons_per_atom": 7.1, "centre_eV": -2.75, "lower_mark_eV": -5.4, "upper_mark_eV": -0.3}, "Mn 3d": {"electrons_per_atom": 4.8, "centre_eV": -4.23, "lower_mark_eV": -5.9, "upper_mark_eV": -1.4}, "O 2p": {"electrons_per_atom": 5.0, "centre_eV": -2.94, "lower_mark_eV": -5.3, "upper_mark_eV": -1.1}}, "shares_within_0.3_eV_of_the_valence_band_top_percent": {"Co 3d": 50, "O 2p": 45, "Nd 5d": 2, "Mn 3d": 1, "the rest": 2}, "shares_within_0.3_eV_of_the_conduction_band_bottom_percent": {"Mn 3d": 49, "O 2p": 36, "Nd 5d": 3, "Co 3d": 1, "the rest": 11}, "shares_of_the_highest_filled_state_percent": {"O 2p": 68, "Co 3d": 29, "Nd 5d": 1, "the rest": 3}, "shares_of_the_lowest_empty_state_percent": {"Mn 3d": 49, "O 2p": 33, "Nd 5d": 2, "Co 3d": 2, "the rest": 14}, "other_spins_edge_below_the_valence_band_top_eV": 0.04, "other_spins_edge_above_the_conduction_band_bottom_eV": 0.9, "top_and_bottom_have_opposite_spins": false}, "structure": {"cell": {"a": 5.423, "b": 5.555, "c": 9.41, "beta": 125.07}, "sites": [["Nd", "4e", 0.2616, 0.0514, 0.7498], ["Co", "2a", 0, 0, 0], ["Mn", "2d", 0.5, 0, 0.5], ["O", "4e", 0.1773, 0.0195, 0.2594], ["O", "4e", 0.2617, 0.7007, 0.0423], ["O", "4e", 0.3471, 0.2198, 0.0451]], "relaxed_in": "r²SCAN+U (U = 2.3 eV on Co and 1.7 eV on Mn)", "starting_structure": "a calculated one from the Materials Project"}, "ground_state": {"method": "r²SCAN+U", "program": "our DFT code", "energy_above_hull_meV_per_atom": 0, "magnetic_order_without_4f_moments": "ferromagnetic"}, "notes_on_the_results": {"notes": ["The remaining notes are on the crystal's structure and ground state.", "The electrons with a U may settle in several states, and this is the lowest that a search found in this cell."]}, "run_times": {"this_property": ["Our DFT code, r²SCAN+U single point with density of states (20 atoms, 100 k-points, 800-point k-mesh for the density of states, spin-polarised): 1.8 min on 16 vCPUs (AMD EPYC)."]}}